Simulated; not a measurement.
{"formula": "Hf2TiNi4Sb4", "space_group": "I-42m", "property": "band gap", "method": {"name": "HSE06, without phonons or spin–orbit coupling, but for the values that name the coupling", "program": "dft", "known_error": "In our tests on eight compounds of Cr, Fe, Co or Ni without moments, HSE06's gap was always wider than the measured one, by 0.5 to 2.3 eV, about as much as it lay above plain r²SCAN's."}, "notes": ["HSE06's band edges were sought on its k-mesh, at points where the ground state's bands lie at or near their edges, and where its own levels pointed to a narrower gap. So a place that symmetry doesn't fix is usually taken from those bands, and is only rough.", "The change that spin–orbit coupling makes to the gap is from HSE06 made self-consistent with it.", "Coordinates of k are in the reciprocal axes of the conventional cell."], "values": {"band_gap_eV": 0.72, "gap_type": "indirect", "valence_top_at": "zone-boundary point k = (0.5, 0.5, 0)", "conduction_bottom_at": "near k = (0.03, 0.03, 1)", "least_direct_gap_eV": 1.08, "least_direct_gap_at": "Γ", "band_gap_with_spin_orbit_eV": 0.72, "least_direct_gap_with_spin_orbit_eV": 1.08}, "structure": {"cell": {"a": 5.988, "c": 11.842}, "sites": [["Hf", "4d", 0, 0.5, 0.25], ["Ti", "2a", 0, 0, 0], ["Ni", "8i", 0.2344, 0.2344, 0.1264], ["Sb", "4c", 0, 0.5, 0], ["Sb", "4e", 0, 0, 0.2637]], "relaxed_in": "r²SCAN", "starting_structure": "a calculated one from the Open Quantum Materials Database"}, "ground_state": {"method": "r²SCAN", "program": "dft", "energy_above_hull_meV_per_atom": 9, "band_gap_eV": 0.66, "band_gap_with_spin_orbit_eV": 0.66, "magnetic_order": "none"}, "run_times": {"this_property": ["HSE06 single point with band energies, 2 runs (11 atoms): 25 s (16 k-points, bands at 1 k-point) and 82 s (75 k-points, bands at 6 k-points) on 16 vCPUs (AMD EPYC).", "HSE06+SOC single point with band energies (11 atoms, 16 k-points, bands at 1 k-point): 3.5 min on 16 vCPUs (AMD EPYC).", "Together these used 85 vCPU-minutes."]}}